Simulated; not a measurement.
{"series": "H at one Ga vacancy (at Ga116, a vacancy of Ga) in a stack of SiO₂ on the polar faces of GaN, by the number of passivating atoms", "what_changes": "the number of passivating atoms", "about": "These values are gathered from the members' own records, and the series may have further members that aren't given here. A pair of members is compared in the methods that have both. The methods disagree on it if two put it in opposite orders, each by more than any stated margin, and it's otherwise too close to tell if one is within that margin. Signs are counted likewise. A percentage is null where the mean size is within the margin. Agreement between methods doesn't show that they're right.", "quantities": [{"quantity": "the binding energy against the free atoms or radicals, in eV, with the Fermi level at mid-gap in GaN", "methods_and_checks": ["Plane-wave PAW DFT, with waves that fade out about a cutoff of 510 eV and end at 561, the one k-point (¼, ¼, ¼) and 0.01 eV of Gaussian smearing. The meta-GGA r²SCAN and the screened hybrid HSE06 each relaxed all the atoms, at a fixed lattice. The learned potential PET-MAD proposed the forms. Each defect is in its lowest held charge, and a group such as OH is whole unless a note says otherwise. A layer's band edges are calculated apart, in the same functional on a k-mesh, and lined up by the potential at its inner atoms. They are the bulk material's, and lack a thin layer's confinement, though a monolayer's are those of the lone sheet. A crystal's have r²SCAN's shift from spin–orbit coupling, which nothing else has, and a glass's lie in the tails of its bands. Against 10 measured activation energies of H₂'s reaction with dangling bonds and of the H's loss, with zero-point terms, HSE06 was 0.35 eV off on average (16% of their size). That missed our marks, but beat predicting no change between like cases. The others' mean misses were: HISS 0.36 eV (17%), r²SCAN 0.39 eV (18%). At the Si and Ge of a channel, its barriers counted from H₂ in the gas were on average 0.33 eV too low (21%), and its energies to free an H atom 0.48 eV too high (18%). Some of the measured barriers count from H₂ dissolved in the oxide, which could move that first error by 0.1 eV (6%) either way. Those are all in Si, SiGe, SiC or SiO₂, and no other material's, passivant's or step's energy was checked. r²SCAN's anharmonic X–H stretches were on average 2.6% from 12 measured ones, some of them on free surfaces. That failed our check, as it did no better between like cases than predicting no change. Against 10 measured levels of dangling bonds at Si and SiC under SiO₂, HSE06 was 0.58 eV off on average (28% of the gap). That failed our check, as it did no better between like cases than predicting no change. On Si its +1/0 levels were on average 0.31 eV too low (28%), and its 0/−1 levels 0.13 eV too high (12%). On SiC those of a C adatom over a second-layer C, which may not be the measured centre, were 2.01 eV too high (62%). On the hollow site, which was tried afterwards, its +1/0 level was 0.43 eV too low (13%), and its 0/−1 level 0.92 eV too high (28%). Against 46 measured levels of main-group defects in bulk crystals, placed in the middle of such stacks' channels, HSE06 gave a value for 43, and was 0.13 eV off on average (7% of the gap). That missed our marks, but beat predicting no change between like cases. Against 24 measured levels of transition metals placed likewise, HSE06 was 0.18 eV off on average (13% of the gap). That passed our check. Against 9 measured levels in insulators, which are less surely assigned, HSE06 gave a value for 7, and was 0.54 eV off on average (8% of the insulator's calculated gap), mostly too low. That missed our marks, but beat predicting no change between like cases. Against 36 measured valence offsets at insulators, HSE06 was 0.73 eV off on average (36% of their size), mostly too low. That missed our marks, but beat predicting no change between like cases. HSE06's isotropic hyperfine couplings were a median of 22% from 9 measured ones. That missed our marks, but beat predicting no change between like cases. For SiO₂ on the polar faces of GaN, the HSE06 barrier for holes from GaN into amorphous SiO₂, at its (0001) face, is 1.16 eV (53%) under the median of 4 laboratories' measurements, which span 1.4 eV. For SiO₂ on the polar faces of GaN, the HSE06 barrier for holes from GaN into amorphous SiO₂, at its (000-1) face, is 1.60 eV (60%) under the median of 2 laboratories' measurements, which span 1.1 eV. For SiO₂ on the polar faces of GaN, the HSE06 barrier for electrons from GaN into amorphous SiO₂, at its (0001) face, is 0.31 eV (11%) over one laboratory's measurement. For SiO₂ on the polar faces of GaN, the HSE06 barrier for electrons from GaN into amorphous SiO₂, at its (000-1) face, is 1.10 eV (52%) over one laboratory's measurement."], "members": [{"member": "H", "note": "At mid-gap HSE06 has the charge −1 when bare, and −2 with the passivant. Bare: In HSE06's charge +4, +3 and +2 a neighbouring N has moved into the vacant site and left its own, which makes another defect. So a level between such a charge and another joins two different defects. With the passivant: In HSE06's charge +4, +3 and +2 a neighbouring N has moved into the vacant site and left its own, which makes another defect. So a level between such a charge and another joins two different defects. With the passivant: In charge −2 the atoms ended in different forms in HSE06 and r²SCAN, so part of their difference is one of structure. With the passivant: In HSE06 the far atoms' potential fits the model of charge +4 poorly, so its correction is less sure. ", "HSE06": 4.97, "HISS": 4.96, "r²SCAN": 4.8}, {"member": "2 H", "note": "At mid-gap HSE06 has the charge −1 when bare, and −1 with the passivant. Bare: In HSE06's charge +4, +3 and +2 a neighbouring N has moved into the vacant site and left its own, which makes another defect. So a level between such a charge and another joins two different defects.", "HSE06": 9.73, "HISS": 9.8, "r²SCAN": 9.53}, {"member": "3 H", "note": "At mid-gap HSE06 has the charge −1 when bare, and 0 with the passivant. Bare: In HSE06's charge +4, +3 and +2 a neighbouring N has moved into the vacant site and left its own, which makes another defect. So a level between such a charge and another joins two different defects.", "HSE06": 13.55, "HISS": 13.63, "r²SCAN": 13.24}], "agreement": {"margin": 0.05, "all methods": {"on_each_member's_sign": {"agree": 3, "disagree": 0}, "on_each_pair's_order": {"agree": 3, "disagree": 0}}, "HISS against HSE06": {"on_each_member's_sign": {"agree": 3, "disagree": 0}, "on_each_pair's_order": {"agree": 3, "disagree": 0}, "mean_difference": 0.0467, "mean_absolute_difference_as_percent_of_the_mean_size": 0.6, "mean_absolute_difference_in_changes_between_members_as_percent_of_their_mean_size": 1.0}, "r²SCAN against HSE06": {"on_each_member's_sign": {"agree": 3, "disagree": 0}, "on_each_pair's_order": {"agree": 3, "disagree": 0}, "mean_difference": -0.227, "mean_absolute_difference_as_percent_of_the_mean_size": 2.4, "mean_absolute_difference_in_changes_between_members_as_percent_of_their_mean_size": 1.6}}}, {"quantity": "the energy that passivation takes up, in eV, with atoms exchanged with their elements and the Fermi level at mid-gap in GaN", "methods_and_checks": ["Plane-wave PAW DFT, with waves that fade out about a cutoff of 510 eV and end at 561, the one k-point (¼, ¼, ¼) and 0.01 eV of Gaussian smearing. The meta-GGA r²SCAN and the screened hybrid HSE06 each relaxed all the atoms, at a fixed lattice. The learned potential PET-MAD proposed the forms. Each defect is in its lowest held charge, and a group such as OH is whole unless a note says otherwise. A layer's band edges are calculated apart, in the same functional on a k-mesh, and lined up by the potential at its inner atoms. They are the bulk material's, and lack a thin layer's confinement, though a monolayer's are those of the lone sheet. A crystal's have r²SCAN's shift from spin–orbit coupling, which nothing else has, and a glass's lie in the tails of its bands. Against 10 measured activation energies of H₂'s reaction with dangling bonds and of the H's loss, with zero-point terms, HSE06 was 0.35 eV off on average (16% of their size). That missed our marks, but beat predicting no change between like cases. The others' mean misses were: HISS 0.36 eV (17%), r²SCAN 0.39 eV (18%). At the Si and Ge of a channel, its barriers counted from H₂ in the gas were on average 0.33 eV too low (21%), and its energies to free an H atom 0.48 eV too high (18%). Some of the measured barriers count from H₂ dissolved in the oxide, which could move that first error by 0.1 eV (6%) either way. Those are all in Si, SiGe, SiC or SiO₂, and no other material's, passivant's or step's energy was checked. r²SCAN's anharmonic X–H stretches were on average 2.6% from 12 measured ones, some of them on free surfaces. That failed our check, as it did no better between like cases than predicting no change. Against 10 measured levels of dangling bonds at Si and SiC under SiO₂, HSE06 was 0.58 eV off on average (28% of the gap). That failed our check, as it did no better between like cases than predicting no change. On Si its +1/0 levels were on average 0.31 eV too low (28%), and its 0/−1 levels 0.13 eV too high (12%). On SiC those of a C adatom over a second-layer C, which may not be the measured centre, were 2.01 eV too high (62%). On the hollow site, which was tried afterwards, its +1/0 level was 0.43 eV too low (13%), and its 0/−1 level 0.92 eV too high (28%). Against 46 measured levels of main-group defects in bulk crystals, placed in the middle of such stacks' channels, HSE06 gave a value for 43, and was 0.13 eV off on average (7% of the gap). That missed our marks, but beat predicting no change between like cases. Against 24 measured levels of transition metals placed likewise, HSE06 was 0.18 eV off on average (13% of the gap). That passed our check. Against 9 measured levels in insulators, which are less surely assigned, HSE06 gave a value for 7, and was 0.54 eV off on average (8% of the insulator's calculated gap), mostly too low. That missed our marks, but beat predicting no change between like cases. Against 36 measured valence offsets at insulators, HSE06 was 0.73 eV off on average (36% of their size), mostly too low. That missed our marks, but beat predicting no change between like cases. HSE06's isotropic hyperfine couplings were a median of 22% from 9 measured ones. That missed our marks, but beat predicting no change between like cases. For SiO₂ on the polar faces of GaN, the HSE06 barrier for holes from GaN into amorphous SiO₂, at its (0001) face, is 1.16 eV (53%) under the median of 4 laboratories' measurements, which span 1.4 eV. For SiO₂ on the polar faces of GaN, the HSE06 barrier for holes from GaN into amorphous SiO₂, at its (000-1) face, is 1.60 eV (60%) under the median of 2 laboratories' measurements, which span 1.1 eV. For SiO₂ on the polar faces of GaN, the HSE06 barrier for electrons from GaN into amorphous SiO₂, at its (0001) face, is 0.31 eV (11%) over one laboratory's measurement. For SiO₂ on the polar faces of GaN, the HSE06 barrier for electrons from GaN into amorphous SiO₂, at its (000-1) face, is 1.10 eV (52%) over one laboratory's measurement."], "members": [{"member": "H", "note": "At mid-gap HSE06 has the charge −1 when bare, and −2 with the passivant. Bare: In HSE06's charge +4, +3 and +2 a neighbouring N has moved into the vacant site and left its own, which makes another defect. So a level between such a charge and another joins two different defects. With the passivant: In HSE06's charge +4, +3 and +2 a neighbouring N has moved into the vacant site and left its own, which makes another defect. So a level between such a charge and another joins two different defects. With the passivant: In charge −2 the atoms ended in different forms in HSE06 and r²SCAN, so part of their difference is one of structure. With the passivant: In HSE06 the far atoms' potential fits the model of charge +4 poorly, so its correction is less sure. ", "HSE06": -2.71, "HISS": -2.7, "r²SCAN": -2.46}, {"member": "2 H", "note": "At mid-gap HSE06 has the charge −1 when bare, and −1 with the passivant. Bare: In HSE06's charge +4, +3 and +2 a neighbouring N has moved into the vacant site and left its own, which makes another defect. So a level between such a charge and another joins two different defects.", "HSE06": -5.2, "HISS": -5.28, "r²SCAN": -4.86}, {"member": "3 H", "note": "At mid-gap HSE06 has the charge −1 when bare, and 0 with the passivant. Bare: In HSE06's charge +4, +3 and +2 a neighbouring N has moved into the vacant site and left its own, which makes another defect. So a level between such a charge and another joins two different defects.", "HSE06": -6.76, "HISS": -6.85, "r²SCAN": -6.23}], "agreement": {"margin": 0.05, "all methods": {"on_each_member's_sign": {"agree": 3, "disagree": 0}, "on_each_pair's_order": {"agree": 3, "disagree": 0}}, "HISS against HSE06": {"on_each_member's_sign": {"agree": 3, "disagree": 0}, "on_each_pair's_order": {"agree": 3, "disagree": 0}, "mean_difference": -0.0533, "mean_absolute_difference_as_percent_of_the_mean_size": 1.2, "mean_absolute_difference_in_changes_between_members_as_percent_of_their_mean_size": 2.5}, "r²SCAN against HSE06": {"on_each_member's_sign": {"agree": 3, "disagree": 0}, "on_each_pair's_order": {"agree": 3, "disagree": 0}, "mean_difference": 0.373, "mean_absolute_difference_as_percent_of_the_mean_size": 7.6, "mean_absolute_difference_in_changes_between_members_as_percent_of_their_mean_size": 6.9}}}, {"quantity": "the level +1/0 with the passivant, in eV over the valence edge of GaN", "methods_and_checks": ["Plane-wave PAW DFT, with waves that fade out about a cutoff of 510 eV and end at 561, the one k-point (¼, ¼, ¼) and 0.01 eV of Gaussian smearing. The meta-GGA r²SCAN and the screened hybrid HSE06 each relaxed all the atoms, at a fixed lattice. The learned potential PET-MAD proposed the forms. Each defect is in its lowest held charge, and a group such as OH is whole unless a note says otherwise. A layer's band edges are calculated apart, in the same functional on a k-mesh, and lined up by the potential at its inner atoms. They are the bulk material's, and lack a thin layer's confinement, though a monolayer's are those of the lone sheet. A crystal's have r²SCAN's shift from spin–orbit coupling, which nothing else has, and a glass's lie in the tails of its bands. Against 10 measured activation energies of H₂'s reaction with dangling bonds and of the H's loss, with zero-point terms, HSE06 was 0.35 eV off on average (16% of their size). That missed our marks, but beat predicting no change between like cases. The others' mean misses were: HISS 0.36 eV (17%), r²SCAN 0.39 eV (18%). At the Si and Ge of a channel, its barriers counted from H₂ in the gas were on average 0.33 eV too low (21%), and its energies to free an H atom 0.48 eV too high (18%). Some of the measured barriers count from H₂ dissolved in the oxide, which could move that first error by 0.1 eV (6%) either way. Those are all in Si, SiGe, SiC or SiO₂, and no other material's, passivant's or step's energy was checked. r²SCAN's anharmonic X–H stretches were on average 2.6% from 12 measured ones, some of them on free surfaces. That failed our check, as it did no better between like cases than predicting no change. Against 10 measured levels of dangling bonds at Si and SiC under SiO₂, HSE06 was 0.58 eV off on average (28% of the gap). That failed our check, as it did no better between like cases than predicting no change. On Si its +1/0 levels were on average 0.31 eV too low (28%), and its 0/−1 levels 0.13 eV too high (12%). On SiC those of a C adatom over a second-layer C, which may not be the measured centre, were 2.01 eV too high (62%). On the hollow site, which was tried afterwards, its +1/0 level was 0.43 eV too low (13%), and its 0/−1 level 0.92 eV too high (28%). Against 46 measured levels of main-group defects in bulk crystals, placed in the middle of such stacks' channels, HSE06 gave a value for 43, and was 0.13 eV off on average (7% of the gap). That missed our marks, but beat predicting no change between like cases. Against 24 measured levels of transition metals placed likewise, HSE06 was 0.18 eV off on average (13% of the gap). That passed our check. Against 9 measured levels in insulators, which are less surely assigned, HSE06 gave a value for 7, and was 0.54 eV off on average (8% of the insulator's calculated gap), mostly too low. That missed our marks, but beat predicting no change between like cases. Against 36 measured valence offsets at insulators, HSE06 was 0.73 eV off on average (36% of their size), mostly too low. That missed our marks, but beat predicting no change between like cases. HSE06's isotropic hyperfine couplings were a median of 22% from 9 measured ones. That missed our marks, but beat predicting no change between like cases. For SiO₂ on the polar faces of GaN, the HSE06 barrier for holes from GaN into amorphous SiO₂, at its (0001) face, is 1.16 eV (53%) under the median of 4 laboratories' measurements, which span 1.4 eV. For SiO₂ on the polar faces of GaN, the HSE06 barrier for holes from GaN into amorphous SiO₂, at its (000-1) face, is 1.60 eV (60%) under the median of 2 laboratories' measurements, which span 1.1 eV. For SiO₂ on the polar faces of GaN, the HSE06 barrier for electrons from GaN into amorphous SiO₂, at its (0001) face, is 0.31 eV (11%) over one laboratory's measurement. For SiO₂ on the polar faces of GaN, the HSE06 barrier for electrons from GaN into amorphous SiO₂, at its (000-1) face, is 1.10 eV (52%) over one laboratory's measurement."], "members": [{"member": "H", "note": "In HSE06 these two charges are never the lowest together. Bare: In HSE06's charge +4, +3 and +2 a neighbouring N has moved into the vacant site and left its own, which makes another defect. So a level between such a charge and another joins two different defects. With the passivant: In HSE06's charge +4, +3 and +2 a neighbouring N has moved into the vacant site and left its own, which makes another defect. So a level between such a charge and another joins two different defects. With the passivant: In charge −2 the atoms ended in different forms in HSE06 and r²SCAN, so part of their difference is one of structure. With the passivant: In HSE06 the far atoms' potential fits the model of charge +4 poorly, so its correction is less sure. ", "HSE06": 0.45, "HISS": 0.89, "TASK": -0.12, "r²SCAN": -0.03}, {"member": "2 H", "note": "Bare: In HSE06's charge +4, +3 and +2 a neighbouring N has moved into the vacant site and left its own, which makes another defect. So a level between such a charge and another joins two different defects.", "HSE06": 0.42, "HISS": 0.88, "TASK": -0.15, "r²SCAN": -0.08}, {"member": "3 H", "note": "Bare: In HSE06's charge +4, +3 and +2 a neighbouring N has moved into the vacant site and left its own, which makes another defect. So a level between such a charge and another joins two different defects.", "HSE06": 0.34, "HISS": 0.75, "TASK": -0.16, "r²SCAN": -0.13}], "agreement": {"margin": 0.05, "HISS against HSE06": {"on_each_member's_sign": {"agree": 3, "disagree": 0}, "on_each_pair's_order": {"agree": 2, "disagree": 0, "too_close_to_tell": 1}, "mean_difference": 0.437, "mean_absolute_difference_as_percent_of_the_mean_size": 108.3, "mean_absolute_difference_in_changes_between_members_as_percent_of_their_mean_size": 45.5}, "TASK against HSE06": {"on_each_member's_sign": {"agree": 0, "disagree": 3}, "on_each_pair's_order": {"agree": 0, "disagree": 0, "too_close_to_tell": 3}, "mean_difference": -0.547, "mean_absolute_difference_as_percent_of_the_mean_size": 135.5, "mean_absolute_difference_in_changes_between_members_as_percent_of_their_mean_size": 63.6}, "r²SCAN against HSE06": {"on_each_member's_sign": {"agree": 0, "disagree": 2, "too_close_to_tell": 1}, "on_each_pair's_order": {"agree": 1, "disagree": 0, "too_close_to_tell": 2}, "mean_difference": -0.483, "mean_absolute_difference_as_percent_of_the_mean_size": 119.8, "mean_absolute_difference_in_changes_between_members_as_percent_of_their_mean_size": 27.3}}}, {"quantity": "the level 0/−1 with the passivant, in eV over the valence edge of GaN", "methods_and_checks": ["Plane-wave PAW DFT, with waves that fade out about a cutoff of 510 eV and end at 561, the one k-point (¼, ¼, ¼) and 0.01 eV of Gaussian smearing. The meta-GGA r²SCAN and the screened hybrid HSE06 each relaxed all the atoms, at a fixed lattice. The learned potential PET-MAD proposed the forms. Each defect is in its lowest held charge, and a group such as OH is whole unless a note says otherwise. A layer's band edges are calculated apart, in the same functional on a k-mesh, and lined up by the potential at its inner atoms. They are the bulk material's, and lack a thin layer's confinement, though a monolayer's are those of the lone sheet. A crystal's have r²SCAN's shift from spin–orbit coupling, which nothing else has, and a glass's lie in the tails of its bands. Against 10 measured activation energies of H₂'s reaction with dangling bonds and of the H's loss, with zero-point terms, HSE06 was 0.35 eV off on average (16% of their size). That missed our marks, but beat predicting no change between like cases. The others' mean misses were: HISS 0.36 eV (17%), r²SCAN 0.39 eV (18%). At the Si and Ge of a channel, its barriers counted from H₂ in the gas were on average 0.33 eV too low (21%), and its energies to free an H atom 0.48 eV too high (18%). Some of the measured barriers count from H₂ dissolved in the oxide, which could move that first error by 0.1 eV (6%) either way. Those are all in Si, SiGe, SiC or SiO₂, and no other material's, passivant's or step's energy was checked. r²SCAN's anharmonic X–H stretches were on average 2.6% from 12 measured ones, some of them on free surfaces. That failed our check, as it did no better between like cases than predicting no change. Against 10 measured levels of dangling bonds at Si and SiC under SiO₂, HSE06 was 0.58 eV off on average (28% of the gap). That failed our check, as it did no better between like cases than predicting no change. On Si its +1/0 levels were on average 0.31 eV too low (28%), and its 0/−1 levels 0.13 eV too high (12%). On SiC those of a C adatom over a second-layer C, which may not be the measured centre, were 2.01 eV too high (62%). On the hollow site, which was tried afterwards, its +1/0 level was 0.43 eV too low (13%), and its 0/−1 level 0.92 eV too high (28%). Against 46 measured levels of main-group defects in bulk crystals, placed in the middle of such stacks' channels, HSE06 gave a value for 43, and was 0.13 eV off on average (7% of the gap). That missed our marks, but beat predicting no change between like cases. Against 24 measured levels of transition metals placed likewise, HSE06 was 0.18 eV off on average (13% of the gap). That passed our check. Against 9 measured levels in insulators, which are less surely assigned, HSE06 gave a value for 7, and was 0.54 eV off on average (8% of the insulator's calculated gap), mostly too low. That missed our marks, but beat predicting no change between like cases. Against 36 measured valence offsets at insulators, HSE06 was 0.73 eV off on average (36% of their size), mostly too low. That missed our marks, but beat predicting no change between like cases. HSE06's isotropic hyperfine couplings were a median of 22% from 9 measured ones. That missed our marks, but beat predicting no change between like cases. For SiO₂ on the polar faces of GaN, the HSE06 barrier for holes from GaN into amorphous SiO₂, at its (0001) face, is 1.16 eV (53%) under the median of 4 laboratories' measurements, which span 1.4 eV. For SiO₂ on the polar faces of GaN, the HSE06 barrier for holes from GaN into amorphous SiO₂, at its (000-1) face, is 1.60 eV (60%) under the median of 2 laboratories' measurements, which span 1.1 eV. For SiO₂ on the polar faces of GaN, the HSE06 barrier for electrons from GaN into amorphous SiO₂, at its (0001) face, is 0.31 eV (11%) over one laboratory's measurement. For SiO₂ on the polar faces of GaN, the HSE06 barrier for electrons from GaN into amorphous SiO₂, at its (000-1) face, is 1.10 eV (52%) over one laboratory's measurement."], "members": [{"member": "H", "note": "Bare: In HSE06's charge +4, +3 and +2 a neighbouring N has moved into the vacant site and left its own, which makes another defect. So a level between such a charge and another joins two different defects. With the passivant: In HSE06's charge +4, +3 and +2 a neighbouring N has moved into the vacant site and left its own, which makes another defect. So a level between such a charge and another joins two different defects. With the passivant: In charge −2 the atoms ended in different forms in HSE06 and r²SCAN, so part of their difference is one of structure. With the passivant: In HSE06 the far atoms' potential fits the model of charge +4 poorly, so its correction is less sure. ", "HSE06": 1.06, "HISS": 1.55, "TASK": 0.47, "r²SCAN": 0.54}, {"member": "2 H", "note": "Bare: In HSE06's charge +4, +3 and +2 a neighbouring N has moved into the vacant site and left its own, which makes another defect. So a level between such a charge and another joins two different defects.", "HSE06": 0.89, "HISS": 1.26, "TASK": 0.16, "r²SCAN": 0.44}], "agreement": {"margin": 0.05, "HISS against HSE06": {"on_each_member's_sign": {"agree": 2, "disagree": 0}, "on_each_pair's_order": {"agree": 1, "disagree": 0}, "mean_difference": 0.43, "mean_absolute_difference_as_percent_of_the_mean_size": 44.1, "mean_absolute_difference_in_changes_between_members_as_percent_of_their_mean_size": 70.6}, "TASK against HSE06": {"on_each_member's_sign": {"agree": 2, "disagree": 0}, "on_each_pair's_order": {"agree": 1, "disagree": 0}, "mean_difference": -0.66, "mean_absolute_difference_as_percent_of_the_mean_size": 67.7, "mean_absolute_difference_in_changes_between_members_as_percent_of_their_mean_size": 82.4}, "r²SCAN against HSE06": {"on_each_member's_sign": {"agree": 2, "disagree": 0}, "on_each_pair's_order": {"agree": 1, "disagree": 0}, "mean_difference": -0.485, "mean_absolute_difference_as_percent_of_the_mean_size": 49.7, "mean_absolute_difference_in_changes_between_members_as_percent_of_their_mean_size": 41.2}}}]}